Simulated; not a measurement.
{"molecule": "InH2F", "what": "The cross section and rate for the ionisation of fluorodihydridoindium by electrons, with its polarisability, in the gas", "formula": "H2FIn", "about": "Each species is calculated as one molecule in vacuum, in its lowest form found. Molecules are chosen to fill series, and some have never been made.", "series": ["The ions of MH2F, in the gas", "The ions of InFX2, in the gas", "The ions of InH2X, in the gas", "The ions of InHₙF, in the gas", "The ions of InH₃₋ₙFₙ, in the gas"], "method": {"structure": "The lowest form found of the neutral, a singlet, from starts that the learned potential OrbMol-v2 proposed. It was relaxed in ωB97X-D3(BJ), in PySCF.", "cross_section": "The binary-encounter-Bethe (BEB) model of Kim and Rudd (Phys. Rev. A 50, 3954), a formula with no fitted constant, on the binding and kinetic energies of Hartree–Fock orbitals from PySCF 2.15.1. Those are in def2-TZVP. The level with the largest share (92%) of the orbital that ωB97X-D3(BJ)'s ion lacks is moved to ωB97M-V's vertical ionisation energy, as is any that lies above that, and the others keep Hartree–Fock's energies, which are often too deep. The rates depend strongly on those levels, so they're rougher than the peak. It's the total over all the ions that a collision gives, but leaves out excitation followed by autoionisation. Orbitals of like energies are listed together. Atoms beyond Ne have that basis uncontracted, and SBKJC core potentials, after Huo and Kim (Chem. Phys. Lett. 319, 576). Ionisation from those cores is left out.", "on_G₀W₀'s_levels": "The same sum, on ωB97X-D3(BJ)'s orbitals in that basis, with their binding energies from PySCF's G₀W₀ (density-fitted, by analytic continuation), and with no level moved. Each estimates a band of the photoelectron spectrum, without spin–orbit coupling, though beyond about 20 eV a real band often breaks up into satellites. Levels that DFT puts deeper than 40 eV only keep DFT's energies, and are marked so. A level's make-up is Löwdin's, in the free atoms' orbitals.", "dipole_and_polarisability": "ωB97M-V without its VV10 term, in PySCF, with all electrons in x2c-TZVPPall and diffuse functions. The polarisability is the electronic part alone, from the dipole in small static fields."}, "checks_against_measurements": ["On 13 measured peak cross sections of main-group molecules (etchants, CO2 and halides of Si, Ga, Ge and Sn), BEB on Hartree–Fock's levels is off by a mean of 1.54 Å² (20.6%), and it misses the limits that were set beforehand (20% in values, 50% in their differences, and 85% of those with the right sign). Its mean signed error is -9.8%, and its largest is 3.71 Å². Its differences between related molecules are 38% off, and 10 of the 11 that are clearly not zero have the right sign. On those 13, BEB on G₀W₀'s levels is off by 22.7%, and misses the limits too. On 7 more (alcohols, oxides of nitrogen and C2H2), which are too few to judge, the two are off by 12.5% and 20.6%, or 16.1% and 19.5% with a rough value for SiMe4.", "The rates, and the cross sections away from the peak, aren't checked.", "On 240 measured photoelectron bands up to 20 eV, of 50 small closed-shell molecules with no metal (matched in order), G₀W₀ is off by a mean of 0.24 eV (1.6%) and at most 1.0 eV, which passes the limit of 3% that was set beforehand. On 58 measured first bands of closed shells, many with heavy atoms, G₀W₀ is off by a mean of 0.15 eV (1.3%) and at most 0.5 eV, which passes the limit of 3% that was set beforehand. Radicals' aren't checked.", "On 16 measured polarisabilities (of hydrides, halides, three metallocenes and OsO4), ωB97M-V is off by a mean of 0.31 Å³ (3.6%), which passes the limit of 6% that was set beforehand, as do its trends. It had no case like this one, so this counts as unchecked."], "vertical_ionisation_energy_eV": {"ωB97M-V": 11.43, "PBE0-D3(BJ)": 11.14, "r²SCAN-D4": 10.93, "B2GP-PLYP-D3(BJ)": 11.36, "CCSD(T)": 11.47}, "Hartree–Fock_orbitals_[binding_eV,kinetic_eV,electrons]": [[11.9, 22.5, 2, "moved to the ionisation energy"], [13.6, 43.4, 2], [15.2, 79.7, 4], [16.6, 55.4, 2], [28.6, 121.8, 10], [39.9, 104.0, 2], [98.1, 89.6, 6], [145.3, 59.7, 2], [712.8, 1013.4, 2]], "BEB_cross_section_Å²": {"12 eV": 0.0641, "15 eV": 0.486, "20 eV": 1.57, "30 eV": 3.13, "50 eV": 4.77, "70 eV": 5.33, "100 eV": 5.47, "200 eV": 4.81, "500 eV": 3.12, "1000 eV": 1.99}, "its_peak": {"eV": 94, "Å²": 5.48}, "BEB_rate_coefficient_for_Maxwellian_electrons_m³_per_s": {"kT = 2 eV": {"value": 7e-17, "with_the_methods'_highest_and_lowest_ionisation_energies": [6.8e-17, 9e-17]}, "kT = 3 eV": {"value": 7.1e-16, "with_the_methods'_highest_and_lowest_ionisation_energies": [7e-16, 8.4e-16]}, "kT = 5 eV": {"value": 5.4e-15, "with_the_methods'_highest_and_lowest_ionisation_energies": [5.4e-15, 6e-15]}, "kT = 10 eV": {"value": 3.1e-14, "with_the_methods'_highest_and_lowest_ionisation_energies": [3.1e-14, 3.3e-14]}}, "on_G₀W₀'s_levels": {"G₀W₀_levels_[binding_eV,kinetic_eV,electrons,make-up]": [[11.5, 36.0, 2, "57% H 1s, 22% F 2p"], [12.7, 63.4, 2, "61% F 2p, 21% H 1s"], [13.1, 81.4, 2, "96% F 2p"], [13.3, 66.7, 2, "76% F 2p"], [15.4, 37.6, 2, "41% In 5s, 29% F 2p"], [25.5, 120.3, 10, "98% In 4d"], [34.1, 104.7, 2, "90% F 2s"], [85.8, 89.9, 6, "100% In 4p", "DFT's"], [128.9, 60.5, 2, "99% In 4s", "DFT's"], [671.4, 1012.9, 2, "100% F 1s", "DFT's"]], "BEB_cross_section_Å²": {"12 eV": 0.0428, "15 eV": 0.57, "20 eV": 1.76, "30 eV": 3.5, "50 eV": 5.34, "70 eV": 5.97, "100 eV": 6.15, "200 eV": 5.41, "500 eV": 3.51, "1000 eV": 2.22}, "its_peak": {"eV": 96, "Å²": 6.15}, "BEB_rate_coefficient_for_Maxwellian_electrons_m³_per_s": {"kT = 2 eV": 7.5e-17, "kT = 3 eV": 7.8e-16, "kT = 5 eV": 6e-15, "kT = 10 eV": 3.5e-14}, "agreement": "Its first level, at 11.50 eV, is 1% above ωB97M-V's vertical ionisation energy. Its peak is 12% above that on Hartree–Fock's levels, and its rate at kT = 3 eV is 10% above theirs."}, "in_ωB97M-V": {"dipole_moment_D": 3.11, "mean_polarisability_Å³": 5.34}, "atoms_in_ωB97X-D3(BJ)_Å": "In 0.000 0.000 0.000; H 0.099 0.958 -1.398; H 0.997 -0.426 1.306; F -1.763 -0.853 0.148", "run_times": ["ωB97X-D3(BJ) relaxations of a neutral species, with its vibrations, and its single points in four functionals and with spin–orbit coupling, and its ions at that structure, its Hartree–Fock orbitals and its dipole in small fields, in PySCF (4 atoms): 86 s on 4 vCPUs (AMD EPYC).", "ωB97X-D3(BJ) single points of a neutral and its cation, with the neutral's Hartree–Fock orbitals and G0W0 levels, in PySCF (4 atoms): 20 s on 4 vCPUs (AMD EPYC)."]}